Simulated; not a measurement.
{"formula": "Ta5As4", "space_group": "I4/m", "property": "optical response and colour of a metal", "method": {"name": "r²SCAN", "program": "dft", "known_error": "In our tests on 21 metals, its reflectance near 633 nm missed the measured one by 4 percentage points in the median, but by 19 to 28 in copper, TiN and AuAl₂, and in an earlier test by 38 in VN."}, "notes": ["The spectrum is that of independent particles, without local fields or spin–orbit coupling. The free electrons' damping isn't calculated, but taken as 0.1 eV. The transitions between bands are smeared by 0.1 eV, and their lifetimes, which would smooth peaks and dips, are left out.", "A reflectance is a flat surface's at normal incidence, and the colour is that of its mirror reflection in daylight. They and ε are means over polarisations. The film is free-standing and has that mean ε, and the sunlight is AM1.5G. The sphere is far smaller than the wavelength, and a value for a range is a mean over photon energy.", "The lowest plasmon is taken as the first energy at which ε₁ rises through zero with an ε₂ under 2, or under 5 if that zero is sharp. The strongest peak of energy loss can lie far higher. Over 8 eV ε₁ often grazes zero, so the plasmon can be many eV wide, and another zero could have counted. Its energy hasn't been tested against measurement."], "structure": {"cell": {"a": 9.837, "c": 3.446}, "sites": [["Ta", "2a", 0, 0, 0], ["Ta", "8h", 0.3054, 0.3686, 0], ["As", "8h", 0.0526, 0.2826, 0]], "relaxed_in": "r²SCAN", "starting_structure": "a measured one from the Crystallography Open Database"}, "values": {"unscreened_plasma_energy_of_free_electrons_eV": 2.65, "least_unscreened_plasma_energy_over_polarisations_eV": 2.25, "polarisation_of_plasmon_and_onset": "along c", "lowest_plasmon_eV": 21.68, "interband_onset_eV": null, "reflectance_percent": {"450 nm": 45, "550 nm": 48, "633 nm": 50, "650 nm": 51}, "permittivity_at_633_nm": {"ε1": 2.1, "ε2": 18}, "interband_ε2": {"0.5 eV": 56, "0.75 eV": 48, "1 eV": 32, "1.25 eV": 27, "1.5 eV": 28, "2 eV": 17, "3 eV": 13, "5 eV": 12}, "colour_CIELAB": {"L*": 75, "a*": 0, "b*": 3, "C*": 3}, "sunlight_absorbed_by_an_opaque_piece_percent": 47, "daylight_through_a_10_nm_film_percent": 26, "width_of_hyperbolic_range_eV": 0.0, "absorption_of_a_small_sphere_in_water_um2_per_um3": {"400 to 700 nm": 14, "700 to 1350 nm": 5.0}, "mean_interband_ε2_from_800_to_2500_nm": 36}, "ground_state": {"method": "r²SCAN", "program": "dft", "energy_above_hull_meV_per_atom": 0, "magnetic_order": "none"}, "notes_on_the_results": {"notes": ["The free electrons' plasma energy is 2.65 eV (2.3 across c and 3.3 along c). The plasmon is given for light polarised along c, where the crystal conducts best. That polarisation's ε₁ first rises through zero at 0.55 eV, but with an ε₂ of 49 that is too damped to count as a plasmon. The lowest zero that is sharp, or has little loss, is the plasmon at 21.68 eV.", "For light polarised along c, the ε₂ of the transitions between bands is already over 1 at 0.3 eV, the lowest energy that is looked at, so no onset is given. A clear window, in which it stays under 1 just above the plasmon, is looked for only where the plasmon lies under 5 eV.", "At 633 nm, by axis, ε is 4.7 + 17i across c and −3.0 + 20i along c. Depending on the polarisation, it reflects 47% across c and 57% along c, a contrast of 10 points.", "The absorption of a small sphere of it in water has no strong, clear peak between 0.5 and 5 eV, but rises to 39 μm² per μm³ by 5 eV. The sphere's plasmon needs ε₁ near −3.5 and a small ε₂.", "From 1.50 eV to 2.16 eV, ε₁ is negative for one polarisation and positive for another, and that is the widest of several such stretches. But to count as hyperbolic it has to be larger in size than ε₂ in both, and no such range is 0.05 eV wide. Within that stretch it comes nearest at 1.92 eV, where ε is 4.4 + 17i across c and −3.2 + 21i along c."]}, "run_times": {"this_property": ["r²SCAN single point with independent-particle optics (9 atoms, 375 k-points, 74 empty bands): 15 min on 4 vCPUs (AMD EPYC)."]}}